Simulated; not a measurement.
{"formula": "LiMgN", "space_group": "Pnma", "property": "phonon spectrum", "method": {"name": "harmonic phonons by finite displacements in r²SCAN", "program": "The DFT code for the forces and phonopy 4.13 for the interpolation, with our own scripts for the force constants and sums", "known_error": "In our tests of r²SCAN on insulators without moments, the highest optical frequency at Γ, without any longitudinal shift, was typically 1.3% from the measured one (91 crystals) and the entropy at 298 K 1.2% (62), with nine in ten within about 6 and 4%, but one soft polar mode was 30% too low."}, "notes": ["The force constants are from frozen waves at 10 distinct wavevectors, on a superlattice that is at least 12 Å across.", "The LO–TO splitting is from Born charges and ε∞ found by perturbation theory with r²SCAN.", "The optical frequencies at Γ are without the shift of the longitudinal modes.", "The sums over the modes are given whether or not the crystal survives to each temperature, and leave out anharmonicity and thermal expansion.", "An instability between the calculated wavevectors could be missed, as could a weak one to a uniform strain.", "The Debye temperature is that of a Debye spectrum with the same mean frequency, and can lie far from the usual one, which rests on the sound waves.", "The dispersion's lines are in the reciprocal axes of the conventional cell, and run from Γ up to the wave that doubles the primitive cell. A point with * is interpolated, which is least sure for the lowest branches, and can make a real mode imaginary. At ζ = 0 the longitudinal modes have their shift for that direction.", "Wavevectors q are in the reciprocal axes of the conventional cell.", "The remaining notes are on the crystal's structure and ground state.", "The gap in r²SCAN is typically 20 to 30% too narrow, by our tests."], "values": {"has_imaginary_modes": false, "highest_frequency_cm-1": 686, "optical_frequencies_at_gamma_cm-1": [175, 177, 183, 200, 209, 279, 295, 327, 332, 342, 365, 367, 369, 402, 438, 441, 444, 452, 460, 462, 467, 474, 495, 523, 526, 538, 542, 558, 559, 566, 613, 619, 628], "highest_longitudinal_frequency_at_gamma_cm-1": 686, "frequencies_at_zone_boundary_cm-1": {"q = (1/2, 0, 0)": [121, 121, 160, 160, 180, 180, 216, 216, 243, 243, 273, 273, 383, 383, 389, 389, 422, 422, 447, 447, 460, 460, 472, 472, 491, 491, 526, 526, 561, 561, 568, 568, 589, 589, 664, 664], "q = (0, 1/2, 0)": [134, 134, 174, 174, 208, 208, 216, 216, 328, 328, 330, 330, 364, 364, 387, 387, 389, 389, 412, 412, 490, 490, 507, 507, 519, 519, 530, 530, 537, 537, 566, 566, 614, 614, 631, 631], "q = (0, 0, 1/2)": [153, 153, 154, 154, 252, 252, 279, 279, 297, 297, 327, 327, 351, 351, 371, 371, 405, 405, 447, 447, 449, 449, 459, 459, 493, 493, 506, 506, 511, 511, 561, 561, 569, 569, 676, 676], "q = (0, 1/2, 1/2)": [159, 159, 178, 178, 269, 269, 300, 300, 336, 336, 353, 353, 355, 355, 389, 389, 411, 411, 436, 436, 438, 438, 474, 474, 509, 509, 514, 514, 534, 534, 584, 584, 585, 585, 596, 596], "q = (1/2, 1/2, 0)": [171, 171, 171, 171, 229, 229, 229, 229, 282, 282, 282, 282, 375, 375, 375, 375, 438, 438, 438, 438, 499, 499, 499, 499, 510, 510, 510, 510, 550, 550, 550, 550, 627, 627, 627, 627], "q = (1/2, 0, 1/2)": [185, 185, 219, 219, 221, 221, 255, 255, 280, 280, 317, 317, 351, 351, 387, 387, 391, 391, 446, 446, 459, 459, 470, 470, 489, 489, 493, 493, 510, 510, 559, 559, 587, 587, 664, 664], "q = (1/2, 1/2, 1/2)": [202, 202, 202, 202, 270, 270, 270, 270, 319, 319, 319, 319, 375, 375, 375, 375, 441, 441, 441, 441, 447, 447, 447, 447, 516, 516, 516, 516, 555, 555, 555, 555, 598, 598, 598, 598]}, "dispersion_cm-1": {"(ζ, 0, 0)": {"ζ = 0": [0, 0, 0, 177, 183, 196, 200, 209, 279, 295, 327, 332, 342, 365, 367, 389, 402, 441, 444, 452, 460, 462, 463, 467, 474, 495, 526, 538, 542, 558, 559, 566, 613, 618, 628, 678], "ζ = 1/4*": [64, 83, 105, 167, 179, 196, 207, 212, 268, 269, 291, 305, 365, 378, 382, 387, 411, 433, 445, 450, 460, 461, 465, 475, 476, 497, 527, 528, 559, 560, 560, 565, 594, 610, 646, 675], "ζ = 1/2": [121, 121, 160, 160, 180, 180, 216, 216, 243, 243, 273, 273, 383, 383, 389, 389, 422, 422, 447, 447, 460, 460, 472, 472, 491, 491, 526, 526, 561, 561, 568, 568, 589, 589, 664, 664]}, "(0, ζ, 0)": {"ζ = 0": [0, 0, 0, 175, 177, 183, 200, 209, 279, 295, 327, 332, 342, 365, 367, 369, 402, 438, 441, 444, 452, 462, 467, 474, 495, 523, 526, 538, 542, 558, 559, 566, 613, 619, 628, 665], "ζ = 1/4*": [127, 153, 167, 180, 188, 207, 210, 243, 248, 261, 268, 301, 359, 380, 395, 399, 423, 430, 433, 439, 467, 468, 471, 486, 515, 522, 525, 535, 548, 549, 560, 561, 599, 625, 638, 645], "ζ = 1/2": [134, 134, 174, 174, 208, 208, 216, 216, 328, 328, 330, 330, 364, 364, 387, 387, 389, 389, 412, 412, 490, 490, 507, 507, 519, 519, 530, 530, 537, 537, 566, 566, 614, 614, 631, 631]}, "(0, 0, ζ)": {"ζ = 0": [0, 0, 0, 175, 177, 183, 202, 209, 279, 295, 327, 342, 358, 365, 367, 369, 402, 438, 441, 444, 452, 460, 462, 467, 495, 523, 526, 530, 542, 558, 559, 566, 591, 619, 628, 686], "ζ = 1/4*": [83, 90, 161, 182, 197, 214, 226, 241, 293, 297, 310, 347, 352, 360, 370, 378, 391, 431, 442, 447, 449, 459, 460, 462, 484, 511, 518, 519, 541, 545, 559, 564, 568, 581, 661, 683], "ζ = 1/2": [153, 153, 154, 154, 252, 252, 279, 279, 297, 297, 327, 327, 351, 351, 371, 371, 405, 405, 447, 447, 449, 449, 459, 459, 493, 493, 506, 506, 511, 511, 561, 561, 569, 569, 676, 676]}}, "density_of_states": {"bin_width_cm-1": 40, "percent_of_modes": [0, 0, 1, 3, 7, 7, 7, 6, 6, 8, 9, 10, 11, 10, 8, 4, 3, 0]}, "mean_frequency_cm-1": 406, "mean_frequency_by_element_cm-1": {"Li": 431, "Mg": 336, "N": 451}, "debye_temperature_of_the_mean_frequency_K": 779, "widest_gap_cm-1": 0, "zero_point_energy_meV_per_atom": 75.5, "vibrational_free_energy_meV_per_atom": {"50 K": 75, "100 K": 75, "200 K": 70, "298 K": 59, "600 K": -9, "1000 K": -155}, "vibrational_entropy_J_per_K_mol_atoms": {"50 K": 0.2, "100 K": 1.8, "200 K": 7.8, "298 K": 14.0, "600 K": 28.6, "1000 K": 40.7}, "isochoric_heat_capacity_J_per_K_mol_atoms": {"50 K": 0.8, "100 K": 4.6, "200 K": 13.1, "298 K": 18.1, "600 K": 22.9, "1000 K": 24.2}, "isochoric_specific_heat_at_298_K_J_per_g_K": 1.2, "mean_on_site_force_constant_N_per_m": {"Li": 84, "Mg": 187, "N": 181}, "rms_displacement_along_one_axis_at_298_K_Å": {"Li": 0.107, "Mg": 0.072, "N": 0.072}, "rms_displacement_along_one_axis_at_0_K_Å": {"Li": 0.082, "Mg": 0.05, "N": 0.055}, "rms_displacement_by_axis_at_298_K_Å": {"Li": {"a": 0.12, "b": 0.099, "c": 0.102}, "Mg": {"a": 0.069, "b": 0.075, "c": 0.073}, "N": {"a": 0.074, "b": 0.069, "c": 0.072}}}, "structure": {"cell": {"a": 7.13, "b": 3.482, "c": 4.983}, "sites": [["Li", "4c", 0.0968, 0.25, 0.0271], ["Mg", "4c", 0.1437, 0.25, 0.5198], ["N", "4c", 0.3796, 0.25, 0.7691]], "relaxed_in": "r²SCAN", "starting_structure": "a calculated one from the Materials Project"}, "ground_state": {"method": "r²SCAN", "program": "dft", "energy_above_hull_meV_per_atom": 0, "magnetic_order": "none"}, "notes_on_the_results": {"notes": ["The zone's boundary is listed only where a wave doubles the cell. The softest mode there has 58% of its kinetic energy on Mg, 23% on N and 20% on Li, and moves the atoms mostly along c.", "The spectrum has no gap wider than 6 cm⁻¹."]}, "run_times": {"this_property": ["r²SCAN single point, 13 runs (12 atoms, 128 k-points): 9 to 18 s each on 4 vCPUs (AMD EPYC), summing to 3.1 min.", "r²SCAN single point, 56 runs: from 7 s (24 atoms, 64 k-points) to 23 s (48 atoms, 32 k-points) on 16 vCPUs (AMD EPYC), summing to 12 min.", "r²SCAN DFPT permittivity and Born charges with their ground state (12 atoms, 120 k-points, further k-points of its own for the field's response): 15 s on 4 vCPUs (AMD EPYC 9R45).", "phonopy, phonon spectrum and thermal properties from given force constants (12 atoms): 6 s on 4 vCPUs (Intel Xeon).", "phonopy, phonon density of states from given force constants (12 atoms): 3 s on 4 vCPUs (Intel Xeon).", "phonopy, phonon dispersion from given force constants (12 atoms): 2 s on 4 vCPUs (Intel Xeon).", "Together these used 3.4 vCPU-hours."]}}